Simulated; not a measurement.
{"formula": "Ti6PdAs2", "space_group": "P-62m", "property": "Bader charges", "method": {"name": "r²SCAN, with Bader's analysis of the density", "program": "our DFT code", "known_error": "In our tests on over 100 crystals, our DFT code's and VASP's mean charges of an element differed by 0.01 e in the median, and by about 0.3 e at most, in perchlorates, where our DFT code's match a calculation with all the electrons."}, "notes": ["Sites are numbered by element in the order of the structure's list, and are given only where an element's atoms differ by 0.05 e or more.", "A Bader charge is not an oxidation state: in a salt it's usually smaller, and in an alloy it also counts how the atoms share the space.", "Our own script averages the atoms' charges, and gives any maximum of the density on a bond between two like atoms of a non-metal or metalloid to those atoms.", "Electrons between the atoms, as in an electride, count as an atom's unless the density has a maximum there."], "structure": {"cell": {"a": 7.037, "c": 3.402}, "sites": [["Ti", "3f", 0.4141, 0, 0], ["Ti", "3g", 0.7368, 0, 0.5], ["Pd", "1a", 0, 0, 0], ["As", "2d", "1/3", "2/3", 0.5]], "relaxed_in": "r²SCAN", "starting_structure": "a calculated one from the Open Quantum Materials Database"}, "values": {"mean_charges_e": {"Ti": 1.04, "Pd": -2.38, "As": -1.93}, "charges_of_unlike_sites_e": {"Ti1": 1.0, "Ti2": 1.08}, "mean_basin_volumes_Å3": {"Ti": 12.3, "Pd": 24.6, "As": 23.9}}, "ground_state": {"method": "r²SCAN", "program": "our DFT code", "energy_above_hull_meV_per_atom": 60, "magnetic_order": "none"}, "run_times": {"this_property": ["Our DFT code, r²SCAN single point with Bader charges (9 atoms, 735 k-points): 29 s on 4 vCPUs (AMD EPYC)."]}}